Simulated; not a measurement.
{"formula": "Ti3Cu3O", "space_group": "Fd-3m", "property": "a calculation that gave no result", "of": {"calculation": "magnetocrystalline anisotropy", "settings": {"functional": "r2SCAN", "self-consistent": false}}, "method": {"name": "magnetocrystalline anisotropy, for the crystal as relaxed in r²SCAN", "program": "dft"}, "notes": ["The remaining notes are on the crystal's structure and ground state.", "r²SCAN binds monovalent Cu in oxides too weakly against divalent Cu and the metal, by about 0.1 eV for each Cu atom in our test against measurement. So it makes Cu₂O unstable against CuO and Cu, though the real one is stable."], "caution": "The crystal's structure or ground state is in some doubt; see the notes after the results.", "structure": {"origin_choice": 2, "cell": {"a": 11.166}, "sites": [["Ti", "48f", 0.439, 0.125, 0.125], ["Cu", "16c", 0, 0, 0], ["Cu", "32e", 0.2087, 0.2087, 0.2087], ["O", "16d", 0.5, 0.5, 0.5]], "relaxed_in": "r²SCAN", "starting_structure": "a measured one from the Crystallography Open Database"}, "ground_state": {"method": "r²SCAN", "program": "dft", "energy_above_hull_meV_per_atom": 5, "magnetic_order": "ferromagnetic"}, "notes_on_the_results": {"notes": ["No orbital moments are given, since the spins' response to spin–orbit coupling could not be solved. By its cubic symmetry the crystal has no anisotropy of second order.", "The remaining notes are on the crystal's structure and ground state.", "DFT often gives a metal weak moments that the real one lacks, so this one's may not be real."]}, "run_times": {"this_calculation": ["r²SCAN single point with force-theorem magnetic anisotropy, stopped by an error (28 atoms, 5×5×5 k-mesh, spin-polarised): 55 s on 16 vCPUs (Intel Xeon)."]}}